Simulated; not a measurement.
{"material": "amorphous Al₇₄Hf₂₆ oxide", "nominal_atomic_percent": {"Al": 28.14, "Hf": 9.89, "O": 61.98}, "how_its_cells_were_made": "The learned potential PET-MAD-S 1.6 cooled 6 melts of about 100 atoms (starting temperature 3600 to 4300 K) at 80 to 96 K/ps, with its pressure corrected to DFT's, to 45% of their starting temperature, and then to 300 K in a few ps. VASP, in r²SCAN+rVV10 without spin, then relaxed each glass's atoms and volume at 0 K. Springs kept the hot anions from pairing. So fast a quench leaves more disorder than a real glass has, and the composition may really crystallise or unmix.", "cell": "Number 6 of 6. One cell's values scatter about the glass's.", "atoms_in_the_cell": {"Al": 28, "Hf": 10, "O": 62}, "structure": {"method": "A learned potential's quench, last relaxed in r²SCAN+rVV10 by our DFT code.", "cubic_cell_side_angstrom": 10.337, "positions_angstrom": {"Al": [[2.59, 4.06, 6.46], [6.95, 7.41, 1.9], [9.5, 2.67, 6.05], [6.45, 8.47, 9.41], [8.76, 9.37, 1.02], [4.02, 1.32, 4.82], [8.35, 1.91, 0.79], [1.42, 2.66, 4.22], [0.48, 3.62, 1.53], [5.16, 7.72, 4.11], [5.79, 0.81, 7.72], [2.67, 7.97, 8.36], [4.15, 0.09, 10.11], [7.22, 9.06, 5.93], [5.66, 3.91, 7.61], [8.64, 4.69, 2.7], [4.72, 6.27, 7.89], [1.61, 9.57, 0.52], [3.94, 9.28, 6.2], [2.41, 2.44, 9.91], [5.67, 2.86, 10.19], [2.6, 0.68, 2.33], [0.23, 5.09, 5.8], [2.03, 8.72, 3.83], [3.69, 3.45, 2.17], [5.87, 5.08, 2.69], [6.82, 2.56, 4.61], [8.69, 0.23, 8.31]], "Hf": [[7.29, 5.37, 5.58], [1.15, 0.57, 7.16], [0.47, 6.71, 0.45], [6.16, 0.19, 2.33], [9.46, 7.7, 4.31], [9.65, 3.84, 8.75], [9.61, 0.56, 3.95], [4.2, 5.69, 0.23], [9.6, 7.51, 7.85], [2.39, 5.84, 3.36]], "O": [[0.09, 6.83, 6.16], [8.24, 3.24, 9.92], [2.81, 2.59, 5.4], [6.27, 3.49, 5.96], [5.33, 3.81, 1.44], [7.14, 3.97, 3.63], [0.06, 8.75, 0.57], [0.98, 4.14, 7.25], [5.28, 4.43, 9.35], [4.06, 4.6, 7.13], [5.49, 7.06, 9.41], [5.55, 8.79, 5.49], [4.55, 0.69, 6.49], [0.45, 1.42, 5.52], [2.09, 9.34, 2.19], [5.22, 6.62, 1.74], [2.27, 6.36, 1.19], [8.45, 0.4, 2.21], [0.03, 3.63, 4.76], [0.68, 3.24, 10.15], [3.19, 10.05, 4.59], [7.44, 5.7, 1.89], [6.05, 6.23, 4.25], [4.41, 10.3, 1.51], [5.77, 1.26, 4.06], [1.98, 0.98, 0.64], [3.19, 6.3, 8.96], [2.34, 9.34, 7.08], [2.98, 3.85, 0.57], [7.03, 8.83, 0.71], [8.89, 4.34, 6.68], [7.3, 0.09, 7.11], [2.91, 9.19, 9.73], [9.47, 1.87, 7.71], [8.73, 7.96, 2.33], [5.47, 9.93, 9.0], [3.42, 7.53, 4.03], [6.16, 2.36, 8.38], [3.57, 1.93, 3.06], [1.02, 1.32, 3.08], [8.97, 5.69, 4.24], [8.01, 7.44, 6.09], [0.94, 7.22, 3.46], [6.59, 1.62, 0.91], [8.33, 9.48, 4.64], [0.46, 9.34, 4.49], [8.81, 0.45, 10.08], [6.18, 8.64, 3.03], [8.36, 1.84, 4.96], [6.31, 5.65, 7.28], [1.01, 7.56, 8.89], [9.22, 2.96, 2.07], [8.02, 8.51, 8.66], [4.04, 7.74, 7.15], [10.12, 5.26, 1.68], [9.58, 5.88, 9.22], [4.12, 4.77, 3.29], [2.04, 1.78, 8.32], [10.04, 9.61, 7.67], [1.98, 5.2, 5.2], [4.16, 1.83, 9.9], [1.77, 3.79, 2.78]]}}, "density": {"method": "The volume that VASP's r²SCAN+rVV10 gave after the learned potential's quench.", "known_error": "It was 4% from the measured density (root mean square) in 45 oxide glasses and dense films.", "g_per_cm3": 5.31}, "thermal_conductivity": {"method": "Calculated by the harmonic theory of Allen and Feldman, in r²SCAN+rVV10 without spin, by our plane-wave PAW DFT code. That relaxed the cell's atoms again at its volume, to 0.003 eV/Å, and found its force constants by perturbation theory, at 500 eV and Γ. They were interpolated to 4×4×4 wavevectors, with the long-ranged forces of the Born charges. A mode's diffusivity sums its couplings to the others by the heat flux, and we gave that sum's delta function a Gaussian's standard deviation of 1.4 meV, which is four spacings of the lower half of the modes. The modes have Bose–Einstein statistics, and the structure is frozen at every temperature. Anharmonicity, the long free paths of sound waves, any electrons' heat and a film's interfaces are left out.", "known_error": "It usually reads low, and it failed its check on films. For about 55 bulk oxide glasses at room temperature, it gave a median 0.8 of the measured value, and 0.65 to 1.1 for eight in ten. About a quarter of those were measured as diffusivities, which we multiplied by our own heat capacities. For 19 oxide and nitride films the median was 0.8 too, but that range was 0.5 to 1.6, and it predicted the changes between one laboratory's films no better than assuming none. In–Zn and In–Ga–Zn oxides read 0.45 to 0.75, and no oxide of Hf or Zr could be checked. Other temperatures are nearly unchecked, and the cold values can be much lower still, as Si₃N₄'s was at 100 K.", "at_300_k_w_per_m_k": 1.14, "along_x_y_and_z_at_300_k_w_per_m_k": [1.14, 1.15, 1.14], "by_temperature_w_per_m_k": {"100 K": 0.434, "150 K": 0.678, "200 K": 0.877, "250 K": 1.03, "300 K": 1.14, "400 K": 1.29, "500 K": 1.37, "600 K": 1.42}}, "dielectric_response": {"method": "Perturbation theory in r²SCAN+rVV10 by our DFT code, on a shifted 2×2×2 mesh, with the ions' part from the harmonic modes at Γ. One soft mode can dominate that part in a cell.", "known_error": "These weren't themselves checked against measurements. In 356 oxide cells both constants were a median 2% above those of a method in VASP, whose static constant erred by about 25% against measured oxides. That one was 1.6 to 1.8 times too high for five of nine films with much La or Zr, and only 0.4 to 0.6 of the four highest measured constants, those of Nb₂O₅, SrTa₂O₆, LaLuO₃ and a bismuth borate.", "electronic_dielectric_constant": 3.32, "static_dielectric_constant": 12.5, "mean_born_charges_e": {"Al": 2.9, "Hf": 4.65, "O": -2.06}}, "run_times": ["r²SCAN+rVV10 relaxation, perturbation theory with a field and Allen–Feldman sums in our DFT code (100 atoms): 379 s on 16 vCPUs (AMD EPYC)."]}